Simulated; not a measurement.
{"formula": "K2NaRhF6", "space_group": "Fm-3m", "property": "band gap", "method": {"name": "HSE06, without phonons or spin–orbit coupling, but for the values that name the coupling", "program": "dft"}, "notes": ["If this gap lies between the filled and the empty d levels of Rh, excitations within that shell can absorb light far below it."], "structure": {"cell": {"a": 8.329}, "sites": [["K", "8c", 0.25, 0.25, 0.25], ["Na", "4a", 0, 0, 0], ["Rh", "4b", 0.5, 0.5, 0.5], ["F", "24e", 0.2626, 0, 0]], "relaxed_in": "r²SCAN", "starting_structure": "a measured one from the Crystallography Open Database"}, "values": {"band_gap_eV": 4.54, "gap_type": "direct", "valence_top_at": "X", "conduction_bottom_at": "X", "least_direct_gap_eV": 4.54, "band_gap_with_spin_orbit_eV": 4.45}, "ground_state": {"method": "r²SCAN", "program": "dft", "energy_above_hull_meV_per_atom": 0, "band_gap_eV": 2.65, "magnetic_order": "none"}, "notes_on_the_results": {"notes": ["The gap with spin–orbit coupling is HSE06's, less the 0.09 eV that the coupling takes from the gap in r²SCAN on this structure."], "on_the_method": {"known_error": "In our tests on 13 compounds of Ru, Rh or Os without moments, to which it gave under 2.3 eV, HSE06's gap was always wider than the measured one, by 0.35 eV on average."}}, "run_times": {"this_property": ["HSE06 single point (10 atoms, 4×4×4 k-mesh): 5 s on 16 vCPUs (AMD EPYC).", "r²SCAN+SOC single point with band energies (10 atoms, 4×4×4 k-mesh, with a search for the band edges over many further k-points): 6 s on 16 vCPUs (AMD EPYC).", "Together these used 2.9 vCPU-minutes.", "Of these, the runs added for a study of the band edges with spin–orbit coupling (methods run: r²SCAN+SOC) used 96 vCPU-seconds.", "A calculation may also rest on runs that weren't added for it."]}}